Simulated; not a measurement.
{"formula": "MgAl2(PO4)2(OH)2·8H2O", "space_group": "P-1", "property": "electronic permittivity and Born charges", "method": {"name": "HSE06 perturbation theory, with the ions held, on the structure from r²SCAN", "program": "dft", "known_error": "In our tests of HSE06 on 19 crystals without moments, the electronic permittivity was typically 2% from the measured one, and at worst 35% too low, but no tested crystal was molecular or hydrogen-bonded."}, "notes": ["The indices and the reflectance, at normal incidence, hold well below the gap and above the vibrations, and the polarisability is by Clausius and Mossotti's relation. A single permittivity is a mean over directions, and the single index and the reflectance follow from the mean electronic permittivity. The principal indices are listed lowest first, and the birefringence is their spread.", "Tensors have x along a and y in the plane of a and b, and a Born tensor is that of the atom at its site's listed position, with a row for each direction of the field. An element's sites are numbered in the structure's order.", "The structure's stability wasn't tested in HSE06.", "The remaining notes are on the crystal's structure and ground state.", "The gap in r²SCAN is typically 20 to 30% too narrow, by our tests."], "structure": {"cell": {"a": 5.228, "b": 6.937, "c": 10.152, "alpha": 97.16, "beta": 101.46, "gamma": 110.82}, "sites": [["Mg", "1a", 0, 0, 0], ["Al", "1f", 0.5, 0, 0.5], ["Al", "1h", 0.5, 0.5, 0.5], ["H", "2i", 0.0949, 0.5768, 0.2648], ["H", "2i", 0.0795, 0.6538, 0.8177], ["H", "2i", 0.1679, 0.672, 0.5128], ["H", "2i", 0.1839, 0.393, 0.948], ["H", "2i", 0.3092, 0.9416, 0.2033], ["H", "2i", 0.3294, 0.4077, 0.1], ["H", "2i", 0.312, 0.4963, 0.7225], ["H", "2i", 0.392, 0.3049, 0.6753], ["H", "2i", 0.4653, 0.0056, 0.8796], ["P", "2i", 0.0141, 0.925, 0.6673], ["O", "2i", 0.0785, 0.5101, 0.8051], ["O", "2i", 0.0887, 0.9086, 0.8185], ["O", "2i", 0.1278, 0.2971, 0.4264], ["O", "2i", 0.1833, 0.9545, 0.351], ["O", "2i", 0.2529, 0.3149, 0.0101], ["O", "2i", 0.2918, 0.0462, 0.6295], ["O", "2i", 0.3303, 0.9446, 0.1098], ["O", "2i", 0.3552, 0.7087, 0.4967], ["O", "2i", 0.4568, 0.4612, 0.6854]], "relaxed_in": "r²SCAN", "starting_structure": "a measured one from the Crystallography Open Database"}, "values": {"electronic_permittivity": 2.34, "refractive_index": 1.53, "principal_refractive_indices": [1.519, 1.525, 1.543], "birefringence": 0.024, "reflectance_below_the_gap": 0.044, "electronic_polarisability_Å3_per_formula_unit": 24.3, "electronic_permittivity_tensor": [[2.38, -0.01, -0.01], [-0.01, 2.32, 0], [-0.01, 0, 2.31]], "born_charges_e": [{"site": "Mg", "mean": 2.14, "tensor": [[1.96, -0.09, -0.09], [0.03, 1.93, 0.01], [-0.11, -0.01, 2.55]]}, {"site": "Al1", "mean": 3.07, "tensor": [[3.62, 0, 0.07], [-0.05, 2.84, -0.44], [0, -0.02, 2.75]]}, {"site": "Al2", "mean": 3.04, "tensor": [[3.01, 0.11, 0.07], [0.33, 3.44, 0.02], [0.24, 0.09, 2.67]]}, {"site": "H1", "mean": 0.48, "tensor": [[0.44, 0.02, 0.05], [0.01, 0.49, 0.07], [0.03, 0.1, 0.5]]}, {"site": "H2", "mean": 0.63, "tensor": [[0.4, -0.28, -0.05], [-0.26, 1.13, 0.06], [-0.01, -0.06, 0.36]]}, {"site": "H3", "mean": 0.56, "tensor": [[0.88, -0.01, -0.17], [-0.09, 0.41, 0.03], [-0.21, 0.01, 0.38]]}, {"site": "H4", "mean": 0.59, "tensor": [[0.44, -0.06, 0.14], [-0.09, 0.55, -0.3], [0.2, -0.32, 0.78]]}, {"site": "H5", "mean": 0.61, "tensor": [[0.65, 0.05, -0.37], [0.02, 0.33, -0.06], [-0.33, -0.11, 0.84]]}, {"site": "H6", "mean": 0.48, "tensor": [[0.45, 0.08, 0.03], [0.08, 0.33, 0.06], [0.02, 0.01, 0.67]]}, {"site": "H7", "mean": 0.69, "tensor": [[1.16, -0.1, -0.4], [-0.1, 0.33, 0.06], [-0.4, 0.05, 0.58]]}, {"site": "H8", "mean": 0.69, "tensor": [[0.33, -0.02, 0.01], [-0.14, 1.38, 0.24], [0, 0.18, 0.37]]}, {"site": "H9", "mean": 0.61, "tensor": [[0.99, 0.19, 0.14], [0.14, 0.36, 0.02], [0.25, 0.06, 0.46]]}, {"site": "P", "mean": 3.32, "tensor": [[3.43, -0.06, 0.15], [0.15, 3.21, -0.16], [-0.06, -0.09, 3.33]]}, {"site": "O1", "mean": -1.1, "tensor": [[-1.11, 0.15, 0.2], [0.22, -1.21, 0.02], [0.14, 0.11, -0.99]]}, {"site": "O2", "mean": -1.68, "tensor": [[-1.42, 0.11, -0.15], [0.06, -1.43, 0.29], [-0.05, 0.24, -2.21]]}, {"site": "O3", "mean": -1.68, "tensor": [[-1.55, -0.17, -0.07], [-0.25, -2.01, -0.58], [-0.09, -0.59, -1.47]]}, {"site": "O4", "mean": -1.69, "tensor": [[-2.23, 0.5, -0.23], [0.45, -1.31, 0.19], [-0.14, 0.1, -1.52]]}, {"site": "O5", "mean": -0.99, "tensor": [[-0.83, -0.09, -0.06], [-0.09, -0.98, 0.12], [-0.11, 0.15, -1.16]]}, {"site": "O6", "mean": -1.73, "tensor": [[-2.06, -0.45, 0.39], [-0.49, -1.79, 0.14], [0.43, 0.12, -1.33]]}, {"site": "O7", "mean": -1.12, "tensor": [[-1.38, -0.09, 0.11], [-0.06, -0.8, 0.06], [-0.04, 0.1, -1.2]]}, {"site": "O8", "mean": -1.48, "tensor": [[-1.66, 0.15, 0.01], [0.19, -1.73, 0.01], [0.07, -0.04, -1.06]]}, {"site": "O9", "mean": -1.31, "tensor": [[-1.24, 0.08, 0.24], [0.08, -1.37, -0.06], [0.24, -0.06, -1.3]]}]}, "measured": ["Measured: refractive index 1.543 (gordonite, at 589 nm)."], "ground_state": {"method": "r²SCAN", "program": "dft", "energy_above_hull_meV_per_atom": 0, "magnetic_order": "none"}, "run_times": {"this_property": ["HSE06 single point (41 atoms, 8 k-points): 12 s on 16 vCPUs (Intel Xeon).", "HSE06 DFPT permittivity and Born charges with their ground state (41 atoms, 8 k-points, further k-points of its own for the field's response): 2.1 min on 16 vCPUs (Intel Xeon).", "Together these used 37 vCPU-minutes."]}}